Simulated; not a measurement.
{"formula": "NH4Y(C2O4)(SO4)·H2O", "space_group": "P2_1/c", "property": "effective masses", "method": {"name": "r²SCAN+rVV10 without spin–orbit coupling or phonons, as the bare bands' conductivity masses, averaged over each edge's carriers at 300 K", "program": "The DFT code and BoltzTraP2 26.3.1"}, "notes": ["A carrier's mass is the harmonic mean over directions.", "The distance to the next band is the least at one k-point, among the states within 0.1 eV of the edge.", "A density-of-states mass gives the effective density of states at 300 K, and can lie under the conductivity mass where a band isn't parabolic.", "Values are capped at 50 mₑ. A heavier mass is only rough, and the interpolation's noise can make it far too light.", "The remaining notes are on the crystal's structure and ground state.", "The gap in r²SCAN+rVV10 is typically 20 to 30% too narrow, by our tests."], "caution": "Some of these results are doubtful; see the notes after them.", "structure": {"cell": {"a": 6.527, "b": 8.508, "c": 14.567, "beta": 113.03}, "sites": [["N", "4e", 0.0379, 0.156, 0.3061], ["H", "4e", 0.0403, 0.0309, 0.9253], ["H", "4e", 0.0349, 0.5932, 0.258], ["H", "4e", 0.0838, 0.6884, 0.1685], ["H", "4e", 0.1139, 0.2489, 0.7896], ["H", "4e", 0.1524, 0.086, 0.3586], ["H", "4e", 0.2771, 0.0277, 0.9242], ["Y", "4e", 0.3309, 0.244, 0.5875], ["C", "4e", 0.365, 0.531, 0.7334], ["C", "4e", 0.4138, 0.036, 0.7793], ["S", "4e", 0.2671, 0.6669, 0.0268], ["O", "4e", 0.0522, 0.7384, 0.963], ["O", "4e", 0.1844, 0.0832, 0.9528], ["O", "4e", 0.2155, 0.0523, 0.1711], ["O", "4e", 0.2558, 0.0051, 0.5062], ["O", "4e", 0.266, 0.1262, 0.7236], ["O", "4e", 0.3134, 0.6939, 0.1329], ["O", "4e", 0.3499, 0.6076, 0.8038], ["O", "4e", 0.3968, 0.5528, 0.3452], ["O", "4e", 0.4461, 0.7392, 1.0032]], "relaxed_in": "r²SCAN+rVV10", "starting_structure": "a calculated one from the Materials Project"}, "values": {"electron_mass_mₑ": 3.8, "electron_masses_by_direction_mₑ": {"along b": 1.8, "at 7° from the normal to the bc plane": 8.6, "at 7° from c": 9.5}, "electron_density_of_states_mass_mₑ": 4.1, "effective_density_of_conduction_states_at_300_K_per_cm3": 2.1e+20, "conduction_bottom_at": "Γ", "distance_to_the_next_conduction_band_eV": 0.0, "hole_mass_mₑ": 17, "hole_masses_by_direction_mₑ": {"at 4° from a": 7.0, "along b": 45, "at 4° from the normal to the ab plane": "over 50"}, "hole_density_of_states_mass_mₑ": 14, "effective_density_of_valence_states_at_300_K_per_cm3": 1.4e+21, "valence_top_at": "Γ", "distance_to_the_next_valence_band_eV": 0.0}, "ground_state": {"method": "r²SCAN+rVV10", "program": "dft", "energy_above_hull_meV_per_atom": 12, "magnetic_order": "none"}, "notes_on_the_results": {"notes": ["Holes, whose edge lies at Γ: 7.04 mₑ at 4° from a, 44.9 along b and 60 at 4° from the normal to the ab plane, with a harmonic mean of 16.6. Their density-of-states mass, with all bands and valleys, is 14.3 mₑ. At the edge's own wavevector, the next band lies 0.02 eV lower. Among the states within 0.1 eV of the edge, that vertical distance falls to zero."], "on_the_method": {"known_error": "We have no test on bands as narrow as its electrons' and holes', whose masses depend strongly on the functional, and whose real carriers often hop as small polarons."}}, "run_times": {"this_property": ["r²SCAN+rVV10 single point with band energies, 5 runs (80 atoms, 18 k-points): from 23 s (bands at 28 k-points) to 2.7 min (bands at 320 k-points) on 16 vCPUs (AMD EPYC), summing to 9.2 min.", "BoltzTraP2, band interpolation and Boltzmann transport (80 atoms, 19 bands, 407 irreducible k-points): 8 s on 4 vCPUs (AMD EPYC).", "Together these used 2.5 vCPU-hours."]}}